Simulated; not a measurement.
{"formula": "CaIn2S4", "space_group": "P4_122", "property": "refractive index and optical absorption", "method": {"name": "r²SCAN by independent particles, moved to HSE06's gap, without excitons, local fields, phonons or spin–orbit coupling", "program": "dft", "known_error": "In our tests on 54 crystals with direct gaps over 1.2 eV, it missed the refractive index measured below the gap by 3% on average, while Abbe numbers were about a quarter too high, and absorption near the edge was often only half the measured."}, "notes": ["The onsets share the error of HSE06's gap. In our tests on 150 semiconductors to which it gave 1 to 4 eV, HSE06 missed the measured gap by 0.3 eV on average, and was up to about 1 eV too narrow in ionic ones.", "The remaining notes are on the crystal's structure and ground state.", "The gap in r²SCAN is typically 20 to 30% too narrow, by our tests."], "caution": "Some of these results are doubtful; see the notes after them.", "structure": {"cell": {"a": 7.856, "c": 10.975}, "sites": [["Ca", "4a", 0, 0.2463, 0], ["In", "4b", 0.5, 0.2418, 0], ["In", "4c", 0.2587, 0.2587, 0.375], ["S", "8d", 0.0086, 0.2611, 0.7459], ["S", "8d", 0.2629, 0.4845, 0.9886]], "relaxed_in": "r²SCAN", "starting_structure": "a calculated one from the Alexandria database"}, "values": {"refractive_index_at_long_wavelengths": 2.42, "electronic_permittivity": 5.84, "refractive_index_at_589_nm": 2.67, "refractive_index_at_589_nm_by_polarisation": {"across c": 2.68, "along c": 2.65}, "birefringence_at_long_wavelengths": 0.007, "birefringence_at_589_nm": 0.033, "abbe_number": null, "onset_of_direct_absorption_at_1_per_μm_eV": 2.0, "onset_above_band_gap_eV": 0.08, "onset_of_direct_absorption_at_10_per_μm_eV": 3.26, "direct_absorption_at_589_nm_per_μm": 2.2, "efficiency_of_an_ideal_solar_cell_0.5_μm_thick_by_direct_absorption_percent": 21.5}, "ground_state": {"method": "r²SCAN", "program": "dft", "energy_above_hull_meV_per_atom": 33, "magnetic_order": "none"}, "notes_on_the_results": {"notes": ["Every transition is moved up by 0.50 eV, which makes the least direct gap 1.93 eV, as in HSE06. That is also its band gap, to within 0.02 eV.", "The transition across r²SCAN's least direct gap, at Γ, is allowed: its Kane energy 2|p|²/m is 1.49 eV, as a mean over polarisations (0.00 across c and 4.5 along c). Another strong transition lies only 0.06 eV higher, and isn't counted.", "The polarisations' onsets lie close together: their spread, from where one reaches 1 per μm to where all do, is 0.05 eV.", "Up to 9 eV, the mean ε₂, smoothed by 0.1 eV, has peaks of 5.6 at 4.7 eV, 8.0 at 6.2 eV and 8.6 at 7.2 eV.", "Light of 589 nm lies above the direct gap, so the index there is the real part of a complex one, which we haven't tested and which can change fast with the wavelength. The mean index rises by 0.0635 from 656 to 486 nm, for an Abbe number of 26.3, which doesn't count, since the crystal absorbs at or near those wavelengths.", "Sunlight (AM1.5G) offers 16.5 mA/cm² above the band gap of 1.92 eV, of which a film 500 nm thick on a mirror, with no reflection at its front, absorbs 14.4. With only the radiative loss of a perfect absorber with that gap, a film's efficiency would be 21.5%."]}, "run_times": {"this_property": ["HSE06 single point (28 atoms, 32 k-points): 35 s on 32 vCPUs (AMD EPYC).", "r²SCAN single point with independent-particle optics (28 atoms, 36 k-points, 18-point k-mesh for the optics, 264 bands, k·p interpolation between the k-points): 2.2 min on 4 vCPUs (AMD EPYC).", "r²SCAN single point with independent-particle optics (28 atoms, 36 k-points, 1 k-point for the optics, 61 empty bands): 82 s on 4 vCPUs (AMD EPYC).", "Together these used 33 vCPU-minutes."]}}